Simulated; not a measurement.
{"formula": "Zr5Au3B", "space_group": "P6_3/mcm", "property": "electric field gradients and quadrupole couplings", "method": {"name": "r²SCAN", "program": "dft", "known_error": "These runs use's own PAW data, which differ from the ground state's."}, "notes": ["The gradients are for atoms at rest. Vzz is the tensor's principal value of largest size. A coupling is the size of eQVzz/h, for the isotope's tabulated quadrupole moment Q (Stone, IAEA, INDC(NDS)-0833, 2021). A site's number counts its element's sites in the structure's order.", "Spin–orbit coupling is left out, which can move the gradients at and beside Au. In our tests it moved some heavy elements' by next to nothing, and Bi's in Bi₂Se₃ by over half."], "caution": "Some of these results are doubtful; see the notes after them.", "structure": {"cell": {"a": 8.481, "c": 5.447}, "sites": [["Zr", "4d", "1/3", "2/3", 0], ["Zr", "6g", 0.234, 0, 0.25], ["Au", "6g", 0.5944, 0, 0.25], ["B", "2b", 0, 0, 0]], "relaxed_in": "r²SCAN", "starting_structure": "a guess, made by putting other elements into another crystal's structure, and relaxing or resizing it with learned potentials"}, "values": {"sites": {"Zr1": {"Vzz_1e21_V_per_m2": 12.3, "asymmetry": 0.0, "isotope": "91Zr", "quadrupole_coupling_size_MHz": 52.4, "highest_NQR_line_MHz": 15.7}, "Zr2": {"Vzz_1e21_V_per_m2": -5.68, "asymmetry": 0.2, "isotope": "91Zr", "quadrupole_coupling_size_MHz": 24.2, "highest_NQR_line_MHz": 7.19}, "Au": {"Vzz_1e21_V_per_m2": 17.3, "asymmetry": 0.53, "Vzz_axis": "along c", "isotope": "197Au", "quadrupole_coupling_size_MHz": 228, "highest_NQR_line_MHz": 119}, "B": {"Vzz_1e21_V_per_m2": 0.89, "asymmetry": 0.0, "isotope": "11B", "quadrupole_coupling_size_MHz": 0.876, "highest_NQR_line_MHz": 0.438}}}, "ground_state": {"method": "r²SCAN", "program": "dft", "energy_above_hull_meV_per_atom": 0, "magnetic_order": "none"}, "notes_on_the_results": {"notes": ["By Löwdin's projections in the DFT code, Au's d orbitals hold 9.49 electrons, and dxy + dx²−y² − (dxz + dyz)/2 − dz² is −0.05, with z along the axis of Vzz. These counts move charge from anions to cations, so they compare only between sites with like neighbours, and to about 0.03 electron. A positive imbalance makes Vzz more positive, but uneven p orbitals, which aren't counted, often outweigh it.", "The gradient at Au is less sure than the known error says. Those of linear gold(I) were 11 to 38% too small, and those of square-planar gold(III) up to 1.9 mm/s off, most of all where the measured one is near zero.", "At Zr1, Zr2 and B, a coarser mesh of k-points may change the gradient by up to a quarter, or by 0.04 × 10²¹ V/m² where it is small."]}, "run_times": {"this_property": ["r²SCAN single point with electric field gradients (18 atoms, 768 k-points): 85 s on 4 vCPUs (Intel Xeon).", "r²SCAN single point with electric field gradients on a coarser k-mesh as a check (18 atoms, 324 k-points): 65 s on 4 vCPUs (Intel Xeon).", "r²SCAN single point (18 atoms, 324 k-points): 66 s on 4 vCPUs (Intel Xeon).", "Together these used 14 vCPU-minutes."]}}